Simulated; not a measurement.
{"what": "Modifying a surface, as before an etch: O replaced by S, on bare wurtzite ZnO(10-10)", "coverage": "12 exchanges in the cell, which is 8.9 per nm², or 3/2 for each (1×1) cell of the unreconstructed face", "series": "The coverage changes, through 1, 2, 4, 6, 8 and 12 in the cell.", "method": "Plane-wave PAW DFT in our DFT code, with a smooth cutoff centred on 570 eV, a Γ-centred 2×2 mesh, a dipole correction, and Gaussian smearing of 0.02 eV, extrapolated to zero. Slabs and gases were relaxed in r²SCAN+rVV10. RPBE, rev-vdW-DF2 and HSE06 are single points on the r²SCAN+rVV10 structures and lattice, and of those only rev-vdW-DF2 has dispersion. The cell keeps the untreated lattice, so a modified layer can be strained. Energies have no zero-point, thermal or spin–orbit terms, and none is a barrier. Each slab's energy had a search for lower electronic states, spin-polarised ones included (a lighter one in HSE06). Each gas is the lowest of a few shapes, in each functional's own lowest spin, which needn't be the measured ground state.", "starting_surface": "Zn₆₄O₆₄, over 134.1 Å². The slab was cut from the bulk crystal, with 4 bilayers, of which the lowest 2 are held. Its back is bare and relaxed.", "search": "Basin hopping with short anneals, on the learned potentials PET-MAD-XS and PET-MAD-S (1.6), which have no spin, tried 21,374 structures, with the added atoms on the surface, in its bonds and beneath it. From the lowest, 200 more were tried on another learned potential. The surface's own atoms could move, but none was added or lost beyond the exchange, which fixes only the net composition. A structure didn't count if a molecule had come off, if two like added atoms had bonded, if one lay among the held atoms, or if it stood over 6 Å above the starting top. DFT calculated 20 of them and relaxed 18, with PET-MAD-S choosing the optimiser's steps. The lowest in this cell needn't be the real surface's form, nor one that it can reach.", "known_errors": "This surface's values haven't been checked against measurements. On elemental metals, r²SCAN+rVV10 overbound 14 measured adatoms by a mean 12% of their bonds (0.41 eV), and RPBE erred by 5%. Against nine measured enthalpies of reactions among main-group gases, the bare electronic energies were off by a mean 2% (0.16 eV) in r²SCAN+rVV10, 8% in RPBE, 5% in rev-vdW-DF2 and 2% in HSE06. Against four of tungsten's fluorides, which also lack spin–orbit coupling, r²SCAN+rVV10 overbound by a mean 7% (0.9 eV). Removal energies haven't been checked against measurements, and aren't etch rates. They can jump by several eV between coverages, with how well the hole heals. Of about 1,600 whose remaining atoms another calculation also reached, a fifth were over 10% lower with the rest in its lowest known form. RPBE's removal energies can be far below the others'. In one test each on Si, TiN and HfO₂, relaxing the slabs in RPBE at its own volume raised them by 1, 5 and 19% (up to 0.65 eV), which closed under a fifth of that difference. A second search, twice as hard and from another seed, ended over 0.05 eV a cell above or below the first in 3 of 78 plain overlayers, and in 33 of 76 rebuilt layers. Those 33 differed by a median 3% of the mean reaction energy (0.04 eV), and four by over 10%. On the same structures and one k-point, VASP differed from our DFT code by a mean 0.7% in both 173 reaction energies (0.01 eV) and 100 removal energies (0.03 eV). Lower structures can still have been missed. A rebuilt layer's shift of levels depends on the structure that its search ended in, which all the methods share. In 76 such layers a second search moved it by a mean 22% (0.24 eV) in r²SCAN+rVV10, and by up to 2 eV, with a change of sign. It moved 78 plain overlayers' shifts by a mean 4%, and seven of those by 0.05 to 0.5 eV.", "lowest_structure_in_r²SCAN+rVV10": "Back bonds broken in the cell, besides those of the atoms that were exchanged: 1. Added atoms that lie beneath a neighbour: 5. Atoms other than H, N, O, S and halogens that lie over 1.2 Å from the starting places that they best match: 3 Zn (up to 6.1 Å; 3 lifted by over 1.5 Å, and at most 2.3).", "reaction_energies_eV (negative is downhill)": [{"reaction": "O(surface) + H₂S(g) → S(surface) + H₂O(g)", "mean_from_the_starting_surface": {"r²SCAN+rVV10": -0.86, "RPBE": -0.9, "rev-vdW-DF2": -0.87, "HSE06": -0.94}, "methods_on_its_sign": "they agree", "mean_from_8_to_12_in_the_cell": {"r²SCAN+rVV10": -0.66, "RPBE": -1.01, "rev-vdW-DF2": -0.79, "HSE06": -0.87}}, {"reaction": "O(surface) + 1/2 S₂(g) → S(surface) + 1/2 O₂(g)", "mean_from_the_starting_surface": {"r²SCAN+rVV10": 0.81, "RPBE": 0.7, "rev-vdW-DF2": 0.79, "HSE06": 0.74}, "methods_on_its_sign": "they agree"}], "the_modified_layer": {"about": "All in r²SCAN+rVV10, as means over each group. For the surface's own atoms, two numbers are the values before and after the modification. Bonds are judged by distance. A back bond joins two of the starting surface's atoms, other than H and terminal groups, and counts as broken once it's 25% longer or another atom has gone into it. ICOHP (more negative for a stronger covalent bond, and not a bond energy) and the bond order ICOBI come from our DFT code's own, still provisional projection, and compare only between bonds of the same elements. Bader's charges are left out where their basins are in doubt. Löwdin's depend on the projection, and show only trends.", "added_atoms": [{"atoms": "5 S, bonded to 4 Zn, with at least one of those over 0.6 Å above it", "height_over_those_Å": 0.33, "Bader_charge_e": -0.97, "Löwdin_charge_e": -1.08, "S–Zn": {"length_Å": 2.359, "range_Å": [2.24, 2.68], "ICOHP_eV": -1.88, "ICOBI": 0.29}}, {"atoms": "5 S, bonded to 3 Zn", "height_over_those_Å": 1.07, "Bader_charge_e": -0.88, "Löwdin_charge_e": -0.98, "S–Zn": {"length_Å": 2.253, "range_Å": [2.17, 2.31], "ICOHP_eV": -2.48, "ICOBI": 0.42}}, {"atoms": "2 S, bonded to 4 Zn", "height_over_those_Å": 1.04, "Bader_charge_e": -0.97, "Löwdin_charge_e": -1.04, "S–Zn": {"length_Å": 2.372, "range_Å": [2.22, 2.53], "ICOHP_eV": -1.88, "ICOBI": 0.3}}], "lowest_and_highest_added_atom_over_the_starting_top_Å": [-2.34, 2.64], "mean_distance_to_the_nearest_like_added_atom_Å": {"S": 3.56}, "the_surface's_atoms": [{"atoms": "10 Zn, bonded to 1 S of the added atoms", "rise_Å": 0.02, "Bader_charge_e": [1.28, 1.18], "change_of_Löwdin_charge_e": -0.06, "back_bonds_an_atom": {"before": 3.9, "kept": 2.8, "lost_in_the_exchange": 1.1}, "kept_back_bonds": {"to": "O", "length_Å": [1.966, 1.964], "ICOHP_eV": [-2.04, -2.02], "ICOBI": [0.254, 0.251]}}, {"atoms": "7 Zn, bonded to 2 S of the added atoms", "rise_Å": 0.2, "Bader_charge_e": [1.27, 1.1], "change_of_Löwdin_charge_e": -0.11, "back_bonds_an_atom": {"before": 3.6, "kept": 1.7, "lost_in_the_exchange": 1.9}, "kept_back_bonds": {"to": "O", "length_Å": [1.962, 1.964], "ICOHP_eV": [-1.99, -1.97], "ICOBI": [0.25, 0.252]}}, {"atoms": "1 lifted Zn, bonded to 2 S of the added atoms", "rise_Å": 2.15, "Bader_charge_e": [1.29, 1.04], "change_of_Löwdin_charge_e": -0.13, "back_bonds_an_atom": {"before": 4.0, "kept": 1.0, "lost_in_the_exchange": 3.0}, "kept_back_bonds": {"to": "O", "length_Å": [1.907, 1.843], "ICOHP_eV": [-2.42, -2.51], "ICOBI": [0.303, 0.316]}}, {"atoms": "2 Zn, bonded to 3 S of the added atoms", "rise_Å": 0.37, "Bader_charge_e": [1.29, 1.0], "change_of_Löwdin_charge_e": -0.16, "back_bonds_an_atom": {"before": 4.0, "kept": 1.0, "lost_in_the_exchange": 3.0}, "kept_back_bonds": {"to": "O", "length_Å": [2.009, 2.018], "ICOHP_eV": [-1.75, -1.71], "ICOBI": [0.209, 0.214]}}, {"atoms": "1 lifted Zn, bonded to 3 S of the added atoms", "rise_Å": 2.3, "Bader_charge_e": [1.24, 0.92], "change_of_Löwdin_charge_e": -0.18, "back_bonds_an_atom": {"before": 3.0, "kept": 0.0, "broken": 1.0, "lost_in_the_exchange": 2.0}}, {"atoms": "1 Zn, bonded to 4 S of the added atoms", "rise_Å": 1.0, "Bader_charge_e": [1.24, 0.96], "change_of_Löwdin_charge_e": -0.17, "back_bonds_an_atom": {"before": 3.0, "kept": 0.0, "lost_in_the_exchange": 3.0}}, {"atoms": "1 lifted Zn, bonded to 4 S of the added atoms", "rise_Å": 2.01, "Bader_charge_e": [1.24, 0.96], "change_of_Löwdin_charge_e": -0.16, "back_bonds_an_atom": {"before": 3.0, "kept": 0.0, "lost_in_the_exchange": 3.0}}], "broken_back_bonds_in_the_cell": 1}, "levels_eV": {"about": "The edges are the highest filled and lowest empty levels on the mesh, from the vacuum over the top face. The whole slab's are often states of its untreated back, so the upper half's take only levels with a third or more of their weight above about the starting slab's middle, and can jump by 1 eV or more as a level crosses that share. They are a thin slab's, which may be surface states, and aren't the bulk's ionisation energy or electron affinity.", "edges": {"r²SCAN+rVV10": {"before": {"whole_slab": [-5.91, -4.65], "upper_half": [-5.91, -4.65]}, "after": {"whole_slab": [-6.31, -5.17], "upper_half": [-6.31, -4.11]}}, "HSE06": {"before": {"whole_slab": [-6.7, -4.17], "upper_half": [-6.7, -4.17]}, "after": {"whole_slab": [-6.86, -4.79], "upper_half": [-6.86, -3.76]}}}, "rise_of_the_vacuum_level_over_the_held_atoms'_potential": {"r²SCAN+rVV10": 0.73, "RPBE": 0.72, "rev-vdW-DF2": 0.56, "HSE06": 0.83}}, "other_structures": {"others_that_r²SCAN+rVV10_relaxed_to_within_0.01_to_0.2_eV_a_cell": 6, "some_with_other_sites_or_bonds (which needn't be the next lowest)": [{"r²SCAN+rVV10_energy_above_this_one_eV_a_cell": 0.0, "added_atoms": "5 S bonded to 3 Zn; 5 S bonded to 4 Zn, with at least one of those over 0.6 Å above it; 2 S bonded to 4 Zn. Broken bonds of the surface's own: 0."}, {"r²SCAN+rVV10_energy_above_this_one_eV_a_cell": 1.63, "added_atoms": "8 S bonded to 3 Zn; 4 S bonded to 4 Zn. Broken bonds of the surface's own: 0."}]}, "structure": {"about": "Relaxed in r²SCAN+rVV10, in Cartesian Å, and without its 64 deepest atoms.", "cell": [[12.903, 0.0, 0.0], [0.0, 10.392, 0.0], [0.0, 0.0, 29.0]], "added": ["S 6.09 7.18 13.96", "S 10.06 7.07 13.38", "S 8.21 3.63 13.30", "S 8.07 10.19 12.34", "S 11.94 10.01 12.25", "S 4.71 10.24 12.10", "S 1.47 4.52 12.02", "S 4.91 4.26 11.82", "S 3.10 7.51 10.81", "S 7.02 7.19 10.63", "S 9.61 4.79 9.10", "S 9.72 9.46 8.98"], "others": ["Zn 6.55 5.13 13.27", "Zn 8.03 7.97 12.98", "Zn 9.89 4.98 12.65", "Zn 5.08 7.82 11.97", "Zn 11.48 7.81 11.82", "O 11.33 4.31 11.72", "Zn 8.09 2.24 11.53", "Zn 4.86 2.06 11.28", "Zn 9.95 10.34 11.13", "Zn 11.37 2.59 11.12", "Zn 1.63 2.60 11.04", "Zn 12.66 5.23 10.64", "Zn 3.08 5.22 10.61", "Zn 6.59 10.24 10.55", "O 9.72 1.84 10.49", "O 6.60 1.87 10.33", "Zn 3.37 10.13 10.33", "O 12.26 7.07 10.30", "Zn 6.33 5.09 10.29", "O 3.14 1.75 10.27", "Zn 12.80 10.31 10.27", "O 0.03 1.86 10.23", "O 3.21 4.57 8.69", "O 0.05 4.54 8.66", "O 6.40 9.77 8.64", "Zn 9.66 2.45 8.62", "Zn 12.89 7.67 8.61", "Zn 3.24 7.73 8.53", "O 0.10 9.68 8.52", "Zn 6.48 2.49 8.50", "O 6.34 4.46 8.50", "Zn 3.24 2.60 8.50", "Zn 6.46 7.79 8.49", "O 3.24 9.73 8.47", "Zn 9.70 7.23 8.47", "Zn 0.00 2.61 8.41", "Zn 1.61 5.17 7.67", "Zn 8.03 10.33 7.65", "Zn 11.39 5.10 7.64", "Zn 4.74 5.17 7.62", "Zn 11.35 10.33 7.62", "Zn 4.86 10.39 7.61", "Zn 7.95 5.13 7.60", "Zn 1.65 0.01 7.59", "O 1.62 7.14 7.59", "O 11.27 1.92 7.57", "O 4.85 7.14 7.57", "O 4.84 1.96 7.56", "O 8.10 1.90 7.56", "O 1.63 1.97 7.54", "O 7.99 7.09 7.49", "O 11.37 7.06 7.48"]}, "run_times": ["r²SCAN+rVV10 relaxation of the starting surface in our DFT code, with other functionals' single points (128 atoms): 846 s on 16 vCPUs (AMD EPYC).", "r²SCAN+rVV10 relaxations of a gas in our DFT code, with other functionals' single points, 4 runs (2 to 3 atoms): 143 to 800 s each on 8 vCPUs (AMD EPYC).", "relaxations with the treatment undone, on the learned potential PET-MAD-S (1.6): 208 s on 16 vCPUs (Intel Xeon).", "HSE06 single points in our DFT code, from r²SCAN+rVV10's states (128 atoms): 46 s on one H200.", "basin hopping on the learned potentials PET-MAD-XS and PET-MAD-S (1.6), 2 runs (128 atoms): 1,986 to 2,099 s each on 16 vCPUs (AMD EPYC).", "random changes to structures, with no calculation: 10 s on 4 vCPUs (Intel Xeon).", "relaxations with a learned potential, and not DFT (128 atoms): 24 s on one shared H100.", "r²SCAN+rVV10 relaxations of a coverage's candidates in our DFT code, with other functionals' single points (128 atoms): 3,323 s on 16 vCPUs (AMD EPYC).", "HSE06 single points in our DFT code, from r²SCAN+rVV10's states (128 atoms): 1,547 s on 32 vCPUs (Intel Xeon)."]}